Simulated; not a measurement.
{"material": "PtSi on InAlP₂(110)", "family": "semiconductors under one contact", "design": {"semiconductor": "InAlP2", "face": "(110)", "contact": "PtSi"}, "name": "PtSi on InAlP₂(110)", "semiconductor": "InAlP2", "semiconductor_face": "(110)", "contact": "PtSi", "contact_structure": "MnP type", "contact_space_group": "Pnma", "spin": "none, so any magnetic order is left out", "terminating_element": null, "segregated_element": null, "method": "Periodic cells of alternating semiconductor and contact, each with two interfaces and its own orientation of the contact, which takes the strain. The learned potential PET-MAD chose each cell's endings and arrangement. Our DFT code then relaxed all but the semiconductor's middle in r²SCAN (PAW, 480 eV). A barrier joins r²SCAN's Fermi level to the bulk's HSE06 band edges through the electrostatic potential in that middle, with spin–orbit coupling in the valence edge. It and the interface energy are means of the cell's two interfaces. The interface energy is against the bulk semiconductor and the strained contact, whose strain energy is the learned potential's, at the chemical potentials given, which are in the middle of any range that is left free, and against the pure element for any added atoms. That with no reservoir has each cell at the potentials that favour it least, of those that the two crystals allow with the difference between the two mixed elements held as given. A relaxation has settled once its forces are under 0.12 eV/Å and the next step promises under 0.03 eV, or once they are under 0.35 eV/Å and two steps have gained under 0.03 eV.", "check_against_measurements": {"summary": "The calculated electron barriers were compared with 84 published values, for cleanly laid metals and a few silicides on 16 semiconductors, and their difference between two semiconductors under one contact was 0.42 eV off (root mean square), or 0.38 eV without two partly finished cases. Diamond, SiC, GaN and ZnO were then set aside, as their barriers had been 0.6 to 1.2 eV off in separate checks of changing the contact, and on the other eleven it was 0.30 eV off, against 0.58 eV for predicting none, with barriers that were 0.16 eV too low on average, and nearly 0.4 eV on ZnS, ZnTe and CdTe. The difference between two contacts on one III–V crystal was worse than predicting none, and so was that between two nitrides or other such compounds on Si or Ge. On Ge, counting a later comparison, six of the seven contacts that were calculated under 0.35 eV measure 0.49 to 0.60. The ordered alloys, InAs, GaSb, AlSb, AlP, BP, BAs, BeTe, CdSe, the polar faces of CdS, compound contacts on any of these but Si and Ge, hole barriers, interface energies and the effect of changing the face are unchecked.", "properties": {"electron barrier": {"bar": "missed, with an error in a change of 0.42 eV, against a bar of 0.40 and 1.50 for predicting no change, once two partly finished cases are counted", "least_change_taken_as_resolved": "0.45 eV"}}, "failed": {"a barrier's change between two contacts on one III–V crystal": "an error in a change of 0.22 eV, against a bar of 0.40 and 0.17 for predicting no change", "a barrier's change between two nitrides or other such compounds on Si or Ge": "an error in a change of 0.36 eV, against a bar of 0.40 and 0.26 for predicting no change"}}, "notes": ["every interface is clean and at 0 K; the search lets the outer 3 to 4 Å of each crystal mix, which for a reactive metal can take up most or all of the contact, as that may be only 11 Å thick", "the search is short and can miss the lowest arrangement, and the barriers have no image lowering or band bending", "the k-mesh is shifted to leave out the zone's centre, so states at a band's very edge aren't sampled; a negative barrier means that the Fermi level lies in the band, and its size is rough", "VASP supplied the band edges' small steps from the k-mesh to the true extrema, and the spin–orbit shift", "the two mixed elements' chemical potentials differ as the energies of formation of InP and AlP do, or as nearly as the contact allows", "InAlP₂ is an ordered crystal, which stands for the alloy with equal parts"], "electron_barrier_eV": 1.12, "hole_barrier_eV": 1.11, "hse06_band_gap_eV": 2.23, "interface_energy_J_per_m2": 0.8, "interface_energy_with_no_reservoir_J_per_m2": 1.2, "values_are": "means over the cells", "cells_without_a_result": 0, "barrier_standard_error_eV": 0.08, "barrier_standard_error_is": "from the 0.14 eV by which such a contact's cells usually scatter", "chemical_potentials_against_the_elements_eV": {"In": -0.36, "Al": -1.1, "P": -0.36, "Pt": -0.69, "Si": -0.69}, "cells": [{"contact_face": "(111)", "contact_strains_percent": [5.1, -2.5], "area_angstrom2": 45.7, "formula": "Al15In14P28Pt18Si15", "electron_barrier_eV": 1.03, "hole_barrier_eV": 1.21, "interface_energy_J_per_m2": 0.78, "k_mesh": [4, 4, 1], "largest_force_eV_per_angstrom": 0.054, "relaxation_settled": true, "thickest_mixed_layer_angstrom": 0.7, "contact_atoms": 33, "contact_atoms_over_3.6_angstrom_from_the_semiconductors": 17, "structure_from_the_learned_potential": {"lattice_angstrom": [[4.012, 5.692, 0.0], [-4.012, 5.692, 0.0], [-2.696, -1.958, 39.588]], "species": ["Pt", "Pt", "Si", "Pt", "Si", "Si", "Pt", "Al", "Pt", "Pt", "In", "P", "P", "In", "P", "Al", "Al", "P", "In", "In", "P", "P", "Al", "P", "Al", "P", "In", "In", "P", "P", "Al", "P", "Al", "P", "In", "In", "P", "P", "Al", "P", "Al", "P", "In", "In", "P", "P", "Al", "P", "Al", "P", "P", "P", "In", "In", "Al", "Al", "P", "P", "P", "P", "In", "In", "Al", "Al", "P", "P", "Pt", "Pt", "Si", "Pt", "Pt", "Si", "Si", "Si", "Pt", "Pt", "Si", "Pt", "Pt", "Si", "Si", "Si", "Pt", "Pt", "Si", "Pt", "Pt", "Si", "Si", "Si"], "cartesian_positions_angstrom": [[2.482, 7.1, -16.445], [-0.014, 3.866, -16.111], [-1.846, 5.939, -15.274], [-1.606, 8.387, -14.993], [0.857, 8.172, -14.935], [1.592, 5.274, -14.927], [-0.079, 10.898, -14.577], [-0.008, 2.052, -14.35], [-1.643, 3.949, -13.72], [-0.064, 6.326, -13.623], [-1.866, 8.645, -12.244], [0.133, 10.266, -12.175], [0.07, 4.543, -12.081], [1.415, 7.919, -12.011], [-1.968, 7.098, -10.139], [0.099, 11.428, -10.096], [-0.079, 5.63, -9.965], [2.004, 6.845, -9.891], [-1.987, 8.549, -8.05], [1.985, 8.539, -8.001], [0.022, 10.122, -8.069], [-0.02, 4.36, -7.98], [-4.012, 5.692, -6.018], [-2.006, 6.986, -6.018], [0.0, 5.692, -6.018], [2.006, 6.986, -6.018], [2.006, 2.846, -4.012], [-2.006, 2.846, -4.012], [0.0, 10.09, -4.012], [0.0, 4.398, -4.012], [-4.012, 5.692, -2.006], [-2.006, 6.986, -2.006], [0.0, 5.692, -2.006], [2.006, 6.986, -2.006], [2.006, 2.846, 0.0], [-2.006, 2.846, 0.0], [0.0, 10.09, 0.0], [0.0, 4.398, 0.0], [-4.012, 5.692, 2.006], [-2.006, 6.986, 2.006], [0.0, 5.692, 2.006], [2.006, 6.986, 2.006], [2.006, 2.846, 4.012], [-2.006, 2.846, 4.012], [0.0, 10.09, 4.012], [0.0, 4.398, 4.012], [-4.012, 5.692, 6.018], [-2.006, 6.986, 6.018], [0.0, 5.692, 6.018], [2.006, 6.986, 6.018], [0.002, 10.069, 7.979], [-0.008, 4.388, 8.033], [-2.009, 8.535, 8.024], [2.001, 8.509, 8.068], [-0.001, 11.39, 9.934], [-0.002, 5.662, 10.047], [-2.004, 6.96, 10.024], [2.0, 6.964, 10.114], [0.017, 10.049, 11.851], [-0.034, 4.347, 12.046], [-2.038, 8.525, 12.014], [1.987, 8.478, 12.211], [-0.11, 11.05, 13.957], [0.124, 5.489, 14.128], [2.121, 6.871, 14.233], [-1.271, 7.427, 14.168], [0.048, 9.067, 15.454], [-2.366, 5.848, 15.648], [0.015, 2.0, 16.176], [0.123, 4.418, 16.417], [1.649, 6.98, 16.658], [2.471, 4.494, 16.738], [-0.782, 7.22, 16.818], [-2.176, 3.802, 17.047], [0.001, 0.315, 17.99], [1.586, 2.678, 18.298], [-0.19, 4.528, 18.924], [0.04, 6.978, 19.152], [-2.533, 3.851, 19.472], [2.398, 6.984, 19.401], [-0.89, 9.829, 19.395], [-2.306, 6.356, 19.774], [-0.11, 2.756, 20.645], [1.499, 5.139, 20.884], [-0.323, 7.078, 21.606], [-0.151, 9.562, 21.885], [-2.65, 6.442, 22.199], [-1.797, 3.729, 22.033], [2.986, 6.58, 22.114], [1.538, 3.234, 22.54]]}, "structure_relaxed_in_r2scan": {"lattice_angstrom": [[4.012, 5.692, 0.0], [-4.012, 5.692, 0.0], [-2.703, -1.881, 39.611]], "species": ["Pt", "Pt", "Si", "Pt", "Si", "Si", "Pt", "Al", "Pt", "Pt", "In", "P", "P", "In", "P", "Al", "Al", "P", "In", "In", "P", "P", "Al", "P", "Al", "P", "In", "In", "P", "P", "Al", "P", "Al", "P", "In", "In", "P", "P", "Al", "P", "Al", "P", "In", "In", "P", "P", "Al", "P", "Al", "P", "P", "P", "In", "In", "Al", "Al", "P", "P", "P", "P", "In", "In", "Al", "Al", "P", "P", "Pt", "Pt", "Si", "Pt", "Pt", "Si", "Si", "Si", "Pt", "Pt", "Si", "Pt", "Pt", "Si", "Si", "Si", "Pt", "Pt", "Si", "Pt", "Pt", "Si", "Si", "Si"], "cartesian_positions_angstrom": [[2.417, 7.061, -16.514], [-0.021, 3.781, -16.183], [-1.871, 5.922, -15.244], [-1.646, 8.359, -14.989], [0.829, 8.157, -14.942], [1.545, 5.227, -14.986], [-0.119, 10.867, -14.588], [-0.044, 1.999, -14.388], [-1.63, 3.899, -13.736], [-0.077, 6.294, -13.646], [-1.847, 8.642, -12.252], [0.168, 10.287, -12.196], [0.07, 4.563, -12.085], [1.481, 7.807, -12.065], [-1.971, 7.114, -10.12], [0.108, 11.429, -10.097], [-0.081, 5.65, -9.963], [2.006, 6.844, -9.871], [-1.987, 8.553, -8.042], [1.987, 8.548, -7.993], [0.02, 10.124, -8.067], [-0.02, 4.369, -7.981], [-4.012, 5.692, -6.018], [-2.006, 6.986, -6.018], [0.0, 5.692, -6.018], [2.006, 6.986, -6.018], [2.006, 2.846, -4.012], [-2.006, 2.846, -4.012], [0.0, 10.09, -4.012], [0.0, 4.398, -4.012], [-4.012, 5.692, -2.006], [-2.006, 6.986, -2.006], [0.0, 5.692, -2.006], [2.006, 6.986, -2.006], [2.006, 2.846, 0.0], [-2.006, 2.846, 0.0], [0.0, 10.09, 0.0], [0.0, 4.398, 0.0], [-4.012, 5.692, 2.006], [-2.006, 6.986, 2.006], [0.0, 5.692, 2.006], [2.006, 6.986, 2.006], [2.006, 2.846, 4.012], [-2.006, 2.846, 4.012], [0.0, 10.09, 4.012], [0.0, 4.398, 4.012], [-4.012, 5.692, 6.018], [-2.006, 6.986, 6.018], [0.0, 5.692, 6.018], [2.006, 6.986, 6.018], [0.021, 10.066, 7.973], [0.016, 4.4, 8.041], [-1.993, 8.533, 8.027], [2.03, 8.513, 8.062], [0.029, 11.385, 9.927], [0.037, 5.679, 10.062], [-1.978, 6.964, 10.024], [2.045, 6.981, 10.105], [0.063, 10.02, 11.824], [0.04, 4.405, 12.085], [-2.001, 8.523, 12.016], [2.079, 8.504, 12.186], [-0.065, 11.013, 13.924], [0.193, 5.542, 14.193], [2.226, 6.927, 14.241], [-1.259, 7.43, 14.19], [0.041, 9.076, 15.474], [-2.359, 5.834, 15.65], [-0.06, 1.941, 16.035], [0.106, 4.344, 16.413], [1.574, 6.978, 16.747], [2.422, 4.434, 16.746], [-0.834, 7.231, 16.83], [-2.202, 3.816, 17.089], [-0.065, 0.258, 17.926], [1.575, 2.635, 18.33], [-0.231, 4.502, 18.92], [-0.027, 6.952, 19.198], [-2.594, 3.899, 19.53], [2.336, 6.963, 19.327], [-0.925, 9.793, 19.404], [-2.4, 6.374, 19.808], [-0.183, 2.687, 20.568], [1.454, 5.09, 20.842], [-0.375, 7.132, 21.621], [-0.196, 9.617, 21.95], [-2.698, 6.57, 22.263], [-1.83, 3.729, 21.998], [2.937, 6.53, 22.084], [1.463, 3.312, 22.558]]}}, {"contact_face": "(010)", "contact_strains_percent": [1.4, 1.2], "area_angstrom2": 68.5, "formula": "Al18In22P39Pt36Si32", "electron_barrier_eV": 1.12, "hole_barrier_eV": 1.11, "interface_energy_J_per_m2": 0.92, "k_mesh": [6, 2, 1], "largest_force_eV_per_angstrom": 0.112, "relaxation_settled": true, "thickest_mixed_layer_angstrom": 0.0, "contact_atoms": 68, "contact_atoms_over_3.6_angstrom_from_the_semiconductors": 49, "structure_from_the_learned_potential": {"lattice_angstrom": [[0.0, 5.692, 0.0], [-12.035, 0.0, 0.0], [4.731, -1.114, 42.036]], "species": ["Pt", "Pt", "Pt", "Si", "Si", "Pt", "Si", "Si", "Pt", "Si", "Si", "Pt", "Pt", "Pt", "In", "P", "In", "In", "P", "P", "P", "P", "Al", "P", "Al", "Al", "In", "In", "In", "P", "P", "P", "Al", "P", "Al", "P", "Al", "P", "In", "In", "In", "P", "P", "P", "Al", "P", "Al", "P", "Al", "P", "In", "In", "In", "P", "P", "P", "Al", "P", "Al", "P", "Al", "P", "In", "In", "In", "P", "P", "P", "Al", "P", "Al", "P", "Al", "P", "P", "P", "P", "In", "In", "In", "P", "Al", "Al", "Al", "P", "P", "In", "In", "P", "P", "P", "In", "In", "Si", "Pt", "Pt", "Si", "Pt", "Pt", "Si", "Si", "Si", "Si", "Pt", "Pt", "Pt", "Pt", "Pt", "Pt", "Si", "Si", "Si", "Si", "Pt", "Pt", "Si", "Si", "Pt", "Pt", "Pt", "Pt", "Si", "Si", "Pt", "Pt", "Si", "Si", "Si", "Si", "Pt", "Pt", "Si", "Si", "Pt", "Pt", "Pt", "Pt", "Si", "Si", "Pt", "Pt", "Si", "Si", "Si", "Si", "Pt", "Pt"], "cartesian_positions_angstrom": [[-6.574, 3.614, -15.748], [-7.399, 0.748, -15.716], [-0.545, 3.68, -15.512], [-2.986, 4.677, -15.475], [-5.104, 1.71, -15.517], [-1.296, 0.812, -15.46], [-11.045, 1.824, -15.474], [-8.924, 4.484, -15.379], [-9.64, 0.681, -13.976], [-11.665, 5.192, -13.863], [-6.39, 5.122, -13.832], [-4.279, 0.436, -13.693], [-8.062, 3.051, -13.502], [-2.064, 4.45, -13.275], [-2.191, 1.86, -12.758], [-8.158, 5.158, -12.421], [-5.672, 2.373, -12.315], [-10.235, 2.524, -12.102], [-4.033, 4.426, -11.981], [-0.102, 4.238, -11.862], [-1.987, 1.293, -10.18], [-5.971, 1.293, -10.008], [-8.002, 5.769, -10.058], [-10.061, 1.26, -9.937], [-3.968, 5.662, -9.958], [-0.031, 5.664, -9.948], [-2.005, 2.792, -8.102], [-6.014, 2.865, -8.029], [-10.027, 2.878, -8.003], [-8.016, 4.416, -8.067], [-3.986, 4.37, -7.979], [-0.024, 4.37, -7.976], [-8.024, 0.0, -6.018], [-10.03, 1.294, -6.018], [-4.012, 0.0, -6.018], [-6.018, 1.294, -6.018], [-12.035, 0.0, -6.018], [-2.006, 1.294, -6.018], [-10.03, 2.846, -4.012], [-6.018, 2.846, -4.012], [-2.006, 2.846, -4.012], [-8.024, 4.398, -4.012], [-4.012, 4.398, -4.012], [-12.035, 4.398, -4.012], [-8.024, 0.0, -2.006], [-10.03, 1.294, -2.006], [-4.012, 0.0, -2.006], [-6.018, 1.294, -2.006], [-12.035, 0.0, -2.006], [-2.006, 1.294, -2.006], [-10.03, 2.846, 0.0], [-6.018, 2.846, 0.0], [-2.006, 2.846, 0.0], [-8.024, 4.398, 0.0], [-4.012, 4.398, 0.0], [-12.035, 4.398, 0.0], [-8.024, 0.0, 2.006], [-10.03, 1.294, 2.006], [-4.012, 0.0, 2.006], [-6.018, 1.294, 2.006], [-12.035, 0.0, 2.006], [-2.006, 1.294, 2.006], [-10.03, 2.846, 4.012], [-6.018, 2.846, 4.012], [-2.006, 2.846, 4.012], [-8.024, 4.398, 4.012], [-4.012, 4.398, 4.012], [-12.035, 4.398, 4.012], [-8.024, 0.0, 6.018], [-10.03, 1.294, 6.018], [-4.012, 0.0, 6.018], [-6.018, 1.294, 6.018], [-12.035, 0.0, 6.018], [-2.006, 1.294, 6.018], [-3.989, 4.405, 8.02], [-8.042, 4.389, 8.035], [-0.02, 4.416, 8.046], [-6.009, 2.878, 8.0], [-10.064, 2.848, 8.015], [-2.001, 2.829, 8.054], [-6.006, 1.238, 9.939], [-8.025, 5.718, 10.027], [-3.962, 5.697, 10.04], [-0.055, 5.694, 10.085], [-10.058, 1.262, 9.999], [-2.003, 1.358, 10.116], [-5.884, 2.805, 11.858], [-10.106, 2.938, 11.898], [-8.014, 4.394, 12.031], [-4.048, 4.518, 12.054], [-0.102, 4.42, 12.136], [-2.125, 2.791, 12.29], [-9.155, 0.994, 13.712], [-7.146, 4.277, 14.207], [-4.904, 5.285, 14.22], [-11.266, 5.027, 14.261], [-3.359, 1.494, 14.262], [-11.583, 2.272, 14.273], [-5.645, 2.407, 14.521], [-10.32, 3.425, 15.871], [-0.326, 0.663, 15.841], [-4.11, 3.597, 15.857], [-6.343, 0.573, 15.91], [-8.047, 2.442, 15.922], [-8.633, 5.23, 15.948], [-2.592, 5.456, 15.978], [-1.911, 2.532, 16.074], [-4.981, 5.319, 17.767], [-10.975, 5.333, 17.632], [-3.294, 1.418, 17.701], [-9.341, 1.44, 17.657], [-1.228, 4.326, 17.651], [-7.256, 4.237, 17.688], [-5.553, 2.479, 17.583], [-11.63, 2.495, 17.761], [-6.342, 0.633, 19.46], [-0.295, 0.61, 19.428], [-2.603, 5.262, 19.446], [-8.628, 5.27, 19.444], [-1.945, 2.419, 19.495], [-7.937, 2.425, 19.45], [-4.257, 3.443, 19.434], [-10.246, 3.464, 19.468], [-4.952, 5.329, 21.186], [-10.959, 5.329, 21.193], [-3.317, 1.448, 21.244], [-9.314, 1.445, 21.245], [-1.214, 4.28, 21.202], [-7.25, 4.277, 21.217], [-5.622, 2.484, 21.246], [-11.625, 2.484, 21.247], [-6.359, 0.612, 22.94], [-0.284, 0.616, 22.98], [-2.604, 5.252, 22.927], [-8.639, 5.265, 22.953], [-1.932, 2.41, 23.033], [-7.94, 2.428, 23.062], [-4.268, 3.461, 23.03], [-10.245, 3.435, 23.023], [-5.024, 5.328, 24.63], [-10.94, 5.306, 24.73], [-3.374, 1.422, 24.727], [-9.291, 1.414, 24.872], [-1.198, 4.304, 24.72], [-7.288, 4.32, 24.805], [-5.596, 2.493, 24.88], [-11.55, 2.446, 24.836]]}, "structure_relaxed_in_r2scan": {"lattice_angstrom": [[0.0, 5.692, 0.0], [-12.035, 0.0, 0.0], [4.677, -1.164, 42.023]], "species": ["Pt", "Pt", "Pt", "Si", "Si", "Pt", "Si", "Si", "Pt", "Si", "Si", "Pt", "Pt", "Pt", "In", "P", "In", "In", "P", "P", "P", "P", "Al", "P", "Al", "Al", "In", "In", "In", "P", "P", "P", "Al", "P", "Al", "P", "Al", "P", "In", "In", "In", "P", "P", "P", "Al", "P", "Al", "P", "Al", "P", "In", "In", "In", "P", "P", "P", "Al", "P", "Al", "P", "Al", "P", "In", "In", "In", "P", "P", "P", "Al", "P", "Al", "P", "Al", "P", "P", "P", "P", "In", "In", "In", "P", "Al", "Al", "Al", "P", "P", "In", "In", "P", "P", "P", "In", "In", "Si", "Pt", "Pt", "Si", "Pt", "Pt", "Si", "Si", "Si", "Si", "Pt", "Pt", "Pt", "Pt", "Pt", "Pt", "Si", "Si", "Si", "Si", "Pt", "Pt", "Si", "Si", "Pt", "Pt", "Pt", "Pt", "Si", "Si", "Pt", "Pt", "Si", "Si", "Si", "Si", "Pt", "Pt", "Si", "Si", "Pt", "Pt", "Pt", "Pt", "Si", "Si", "Pt", "Pt", "Si", "Si", "Si", "Si", "Pt", "Pt"], "cartesian_positions_angstrom": [[-6.483, 3.671, -15.668], [-7.363, 0.775, -15.733], [-0.504, 3.685, -15.512], [-2.965, 4.733, -15.506], [-5.066, 1.732, -15.507], [-1.174, 0.799, -15.484], [-10.985, 1.853, -15.459], [-8.882, 4.53, -15.394], [-9.606, 0.666, -13.978], [-11.611, 5.171, -13.842], [-6.501, 5.252, -13.797], [-4.375, 0.418, -13.646], [-8.145, 3.014, -13.554], [-2.088, 4.437, -13.335], [-2.157, 1.816, -12.814], [-8.173, 5.072, -12.382], [-5.668, 2.426, -12.333], [-10.268, 2.471, -12.082], [-4.016, 4.399, -11.97], [-0.12, 4.225, -11.864], [-2.005, 1.294, -10.186], [-5.993, 1.29, -10.034], [-8.018, 5.755, -10.034], [-10.084, 1.238, -9.913], [-3.972, 5.66, -9.959], [-0.06, 5.647, -9.935], [-2.02, 2.784, -8.104], [-6.02, 2.849, -8.036], [-10.038, 2.877, -7.994], [-8.02, 4.402, -8.06], [-4.0, 4.366, -7.983], [-0.04, 4.355, -7.967], [-8.024, 0.0, -6.018], [-10.03, 1.294, -6.018], [-4.012, 0.0, -6.018], [-6.018, 1.294, -6.018], [-12.035, 0.0, -6.018], [-2.006, 1.294, -6.018], [-10.03, 2.846, -4.012], [-6.018, 2.846, -4.012], [-2.006, 2.846, -4.012], [-8.024, 4.398, -4.012], [-4.012, 4.398, -4.012], [-12.035, 4.398, -4.012], [-8.024, 0.0, -2.006], [-10.03, 1.294, -2.006], [-4.012, 0.0, -2.006], [-6.018, 1.294, -2.006], [-12.035, 0.0, -2.006], [-2.006, 1.294, -2.006], [-10.03, 2.846, 0.0], [-6.018, 2.846, 0.0], [-2.006, 2.846, 0.0], [-8.024, 4.398, 0.0], [-4.012, 4.398, 0.0], [-12.035, 4.398, 0.0], [-8.024, 0.0, 2.006], [-10.03, 1.294, 2.006], [-4.012, 0.0, 2.006], [-6.018, 1.294, 2.006], [-12.035, 0.0, 2.006], [-2.006, 1.294, 2.006], [-10.03, 2.846, 4.012], [-6.018, 2.846, 4.012], [-2.006, 2.846, 4.012], [-8.024, 4.398, 4.012], [-4.012, 4.398, 4.012], [-12.035, 4.398, 4.012], [-8.024, 0.0, 6.018], [-10.03, 1.294, 6.018], [-4.012, 0.0, 6.018], [-6.018, 1.294, 6.018], [-12.035, 0.0, 6.018], [-2.006, 1.294, 6.018], [-3.991, 4.398, 8.015], [-8.046, 4.388, 8.031], [-0.018, 4.425, 8.061], [-6.012, 2.876, 8.004], [-10.068, 2.855, 8.003], [-1.993, 2.836, 8.044], [-6.012, 1.235, 9.945], [-8.032, 5.723, 10.008], [-3.958, 5.699, 10.019], [-0.063, 5.71, 10.1], [-10.064, 1.279, 9.998], [-2.01, 1.376, 10.111], [-5.868, 2.815, 11.852], [-10.1, 2.971, 11.875], [-8.011, 4.428, 12.04], [-4.032, 4.519, 12.029], [-0.121, 4.423, 12.174], [-2.147, 2.782, 12.289], [-9.175, 0.991, 13.688], [-7.14, 4.264, 14.189], [-4.937, 5.284, 14.236], [-11.244, 5.008, 14.286], [-3.348, 1.492, 14.275], [-11.565, 2.259, 14.263], [-5.638, 2.406, 14.523], [-10.336, 3.391, 15.878], [-0.314, 0.668, 15.84], [-4.109, 3.602, 15.873], [-6.349, 0.583, 15.916], [-8.082, 2.428, 15.929], [-8.585, 5.217, 15.918], [-2.554, 5.445, 15.979], [-1.915, 2.523, 16.065], [-4.976, 5.303, 17.728], [-10.979, 5.337, 17.601], [-3.28, 1.408, 17.699], [-9.337, 1.442, 17.688], [-1.221, 4.316, 17.65], [-7.249, 4.211, 17.691], [-5.558, 2.457, 17.617], [-11.628, 2.498, 17.772], [-6.324, 0.642, 19.436], [-0.288, 0.612, 19.423], [-2.589, 5.247, 19.432], [-8.634, 5.261, 19.404], [-1.957, 2.409, 19.505], [-7.938, 2.41, 19.484], [-4.256, 3.446, 19.444], [-10.24, 3.463, 19.466], [-4.954, 5.331, 21.168], [-10.959, 5.336, 21.186], [-3.316, 1.432, 21.252], [-9.304, 1.44, 21.261], [-1.22, 4.283, 21.199], [-7.264, 4.268, 21.202], [-5.618, 2.486, 21.262], [-11.615, 2.488, 21.223], [-6.352, 0.608, 22.934], [-0.265, 0.619, 22.98], [-2.586, 5.251, 22.944], [-8.645, 5.259, 22.933], [-1.928, 2.41, 23.017], [-7.94, 2.411, 23.082], [-4.255, 3.476, 23.015], [-10.25, 3.445, 23.005], [-5.047, 5.334, 24.657], [-10.943, 5.295, 24.77], [-3.331, 1.442, 24.762], [-9.303, 1.403, 24.879], [-1.194, 4.281, 24.714], [-7.281, 4.288, 24.761], [-5.571, 2.482, 24.851], [-11.568, 2.434, 24.776]]}}, {"contact_face": "(101)", "contact_strains_percent": [5.0, -1.9], "area_angstrom2": 91.3, "formula": "Al24In28P52Pt43Si36", "electron_barrier_eV": 1.22, "hole_barrier_eV": 1.01, "interface_energy_J_per_m2": 0.69, "rough_electron_barriers_at_the_semiconductors_upper_and_lower_faces_from_the_field_in_its_middle_eV": [1.13, 1.31], "k_mesh": [4, 2, 1], "largest_force_eV_per_angstrom": 0.045, "relaxation_settled": true, "thickest_mixed_layer_angstrom": 0.0, "contact_atoms": 79, "contact_atoms_over_3.6_angstrom_from_the_semiconductors": 51, "structure_from_the_learned_potential": {"lattice_angstrom": [[8.024, 0.0, 0.0], [0.0, 11.384, 0.0], [0.658, 2.058, 39.767]], "species": ["Si", "Si", "Si", "Si", "Si", "Pt", "Pt", "Pt", "Pt", "Pt", "Si", "Pt", "Pt", "Pt", "Pt", "Si", "Pt", "Pt", "Si", "Pt", "Pt", "In", "In", "In", "P", "P", "P", "In", "P", "P", "P", "P", "Al", "Al", "Al", "Al", "P", "In", "In", "In", "In", "P", "P", "P", "P", "Al", "P", "Al", "P", "Al", "P", "Al", "P", "In", "In", "In", "In", "P", "P", "P", "P", "Al", "P", "Al", "P", "Al", "P", "Al", "P", "In", "In", "In", "In", "P", "P", "P", "P", "Al", "P", "Al", "P", "Al", "P", "Al", "P", "In", "In", "In", "In", "P", "P", "P", "P", "Al", "P", "Al", "P", "Al", "P", "Al", "P", "P", "P", "P", "P", "In", "In", "In", "In", "Al", "Al", "P", "P", "Al", "Al", "P", "P", "P", "P", "In", "P", "In", "P", "In", "In", "Pt", "Pt", "Pt", "Pt", "Pt", "Pt", "Si", "Si", "Si", "Si", "Si", "Si", "Si", "Si", "Si", "Si", "Pt", "Pt", "Pt", "Pt", "Pt", "Pt", "Pt", "Pt", "Pt", "Pt", "Pt", "Pt", "Si", "Si", "Si", "Si", "Si", "Si", "Si", "Si", "Si", "Si", "Si", "Si", "Pt", "Pt", "Pt", "Pt", "Pt", "Pt", "Pt", "Pt", "Pt", "Pt", "Pt", "Pt", "Si", "Si", "Si", "Si", "Si", "Si"], "cartesian_positions_angstrom": [[3.949, 1.374, -16.358], [3.828, 8.761, -16.073], [3.809, 4.962, -16.062], [0.674, 1.181, -15.658], [0.612, 4.898, -15.553], [2.157, 10.44, -15.507], [6.176, 5.079, -15.545], [2.22, 2.984, -15.575], [6.268, 1.381, -15.521], [6.251, 9.031, -15.435], [0.591, 8.632, -15.432], [2.192, 6.707, -15.328], [3.878, 0.936, -14.067], [7.823, 3.15, -13.909], [7.934, 11.215, -13.824], [5.654, 10.822, -13.827], [7.65, 6.765, -13.826], [4.136, 8.28, -13.716], [5.207, 6.206, -13.677], [2.193, 4.46, -13.245], [2.328, 10.407, -12.722], [5.593, 2.557, -12.602], [1.791, 1.832, -12.567], [1.857, 7.647, -12.48], [0.105, 4.929, -12.378], [4.222, 4.741, -12.195], [4.489, 10.09, -12.012], [6.476, 8.221, -11.916], [0.199, 10.079, -11.804], [6.015, 1.396, -10.203], [2.031, 1.309, -10.059], [2.011, 6.911, -10.042], [4.042, 5.683, -10.007], [4.069, 11.423, -10.0], [0.03, 5.592, -9.99], [8.009, 11.462, -9.938], [6.071, 6.896, -9.852], [1.991, 8.535, -8.077], [6.005, 2.805, -8.085], [2.036, 2.844, -8.041], [6.028, 8.574, -7.974], [4.008, 10.088, -8.027], [4.031, 4.385, -8.013], [-0.001, 10.108, -7.987], [0.005, 4.33, -7.996], [0.0, 0.0, -6.018], [6.018, 6.986, -6.018], [0.0, 5.692, -6.018], [6.018, 1.294, -6.018], [4.012, 0.0, -6.018], [2.006, 6.986, -6.018], [4.012, 5.692, -6.018], [2.006, 1.294, -6.018], [6.018, 8.538, -4.012], [6.018, 2.846, -4.012], [2.006, 8.538, -4.012], [2.006, 2.846, -4.012], [0.0, 10.09, -4.012], [0.0, 4.398, -4.012], [4.012, 10.09, -4.012], [4.012, 4.398, -4.012], [0.0, 0.0, -2.006], [6.018, 6.986, -2.006], [0.0, 5.692, -2.006], [6.018, 1.294, -2.006], [4.012, 0.0, -2.006], [2.006, 6.986, -2.006], [4.012, 5.692, -2.006], [2.006, 1.294, -2.006], [6.018, 8.538, 0.0], [6.018, 2.846, 0.0], [2.006, 8.538, 0.0], [2.006, 2.846, 0.0], [0.0, 10.09, 0.0], [0.0, 4.398, 0.0], [4.012, 10.09, 0.0], [4.012, 4.398, 0.0], [0.0, 0.0, 2.006], [6.018, 6.986, 2.006], [0.0, 5.692, 2.006], [6.018, 1.294, 2.006], [4.012, 0.0, 2.006], [2.006, 6.986, 2.006], [4.012, 5.692, 2.006], [2.006, 1.294, 2.006], [6.018, 8.538, 4.012], [6.018, 2.846, 4.012], [2.006, 8.538, 4.012], [2.006, 2.846, 4.012], [0.0, 10.09, 4.012], [0.0, 4.398, 4.012], [4.012, 10.09, 4.012], [4.012, 4.398, 4.012], [0.0, 0.0, 6.018], [6.018, 6.986, 6.018], [0.0, 5.692, 6.018], [6.018, 1.294, 6.018], [4.012, 0.0, 6.018], [2.006, 6.986, 6.018], [4.012, 5.692, 6.018], [2.006, 1.294, 6.018], [4.059, 4.334, 7.94], [7.975, 4.355, 7.978], [0.019, 10.109, 8.048], [3.967, 10.118, 8.072], [2.001, 2.901, 7.956], [6.001, 8.611, 8.029], [1.99, 8.525, 8.063], [6.026, 2.723, 8.108], [3.979, 5.704, 9.843], [7.999, 5.695, 9.907], [5.99, 6.98, 9.981], [2.002, 1.446, 9.982], [0.179, 11.347, 10.099], [3.922, 11.403, 10.112], [1.987, 6.96, 10.058], [6.072, 1.107, 10.127], [4.019, 4.482, 11.832], [7.921, 4.64, 12.057], [2.033, 2.969, 12.019], [1.055, 10.231, 12.11], [5.746, 2.666, 12.074], [3.302, 10.726, 12.374], [5.729, 7.338, 12.486], [1.822, 7.723, 12.576], [7.933, 6.222, 13.783], [3.795, 1.327, 13.847], [3.989, 8.919, 13.877], [7.869, 3.095, 13.873], [4.027, 5.479, 13.965], [7.872, 10.855, 13.987], [1.388, 1.298, 14.179], [6.2, 1.383, 14.597], [6.275, 9.135, 14.696], [6.133, 5.297, 14.942], [4.047, 3.333, 15.288], [4.081, 10.776, 15.436], [4.175, 7.208, 15.541], [1.012, 6.948, 15.852], [0.882, 3.178, 16.09], [0.896, 10.692, 16.113], [6.645, 7.32, 16.27], [6.421, 3.377, 16.272], [2.436, 4.964, 16.322], [6.453, 11.074, 16.325], [2.453, 8.83, 16.373], [2.446, 1.118, 16.374], [4.157, 10.668, 17.895], [4.124, 3.058, 17.812], [4.165, 6.89, 17.89], [0.086, 1.582, 17.884], [0.078, 5.367, 17.852], [0.092, 9.182, 17.917], [5.702, 1.295, 18.052], [5.695, 5.052, 18.022], [5.728, 8.872, 18.042], [2.421, 1.472, 18.761], [2.426, 5.3, 18.69], [2.428, 9.087, 18.763], [0.355, 10.949, 19.489], [0.363, 3.39, 19.398], [0.347, 7.158, 19.413], [5.098, 10.748, 20.215], [5.105, 3.169, 20.132], [5.11, 7.003, 20.18], [2.694, 11.089, 20.335], [2.694, 3.511, 20.242], [2.68, 7.29, 20.308], [6.68, 1.141, 20.353], [6.689, 4.95, 20.322], [6.681, 8.764, 20.38], [0.33, 10.624, 21.925], [0.345, 3.051, 21.814], [0.345, 6.869, 21.844], [4.316, 1.625, 21.883], [4.309, 5.398, 21.822], [4.288, 9.16, 21.95], [1.884, 1.244, 22.086], [1.882, 5.069, 21.989], [1.892, 8.835, 22.167], [6.628, 1.471, 22.767], [6.604, 5.243, 22.739], [6.609, 9.056, 22.816]]}, "structure_relaxed_in_r2scan": {"lattice_angstrom": [[8.024, 0.0, 0.0], [0.0, 11.384, 0.0], [0.814, 2.138, 39.776]], "species": ["Si", "Si", "Si", "Si", "Si", "Pt", "Pt", "Pt", "Pt", "Pt", "Si", "Pt", "Pt", "Pt", "Pt", "Si", "Pt", "Pt", "Si", "Pt", "Pt", "In", "In", "In", "P", "P", "P", "In", "P", "P", "P", "P", "Al", "Al", "Al", "Al", "P", "In", "In", "In", "In", "P", "P", "P", "P", "Al", "P", "Al", "P", "Al", "P", "Al", "P", "In", "In", "In", "In", "P", "P", "P", "P", "Al", "P", "Al", "P", "Al", "P", "Al", "P", "In", "In", "In", "In", "P", "P", "P", "P", "Al", "P", "Al", "P", "Al", "P", "Al", "P", "In", "In", "In", "In", "P", "P", "P", "P", "Al", "P", "Al", "P", "Al", "P", "Al", "P", "P", "P", "P", "P", "In", "In", "In", "In", "Al", "Al", "P", "P", "Al", "Al", "P", "P", "P", "P", "In", "P", "In", "P", "In", "In", "Pt", "Pt", "Pt", "Pt", "Pt", "Pt", "Si", "Si", "Si", "Si", "Si", "Si", "Si", "Si", "Si", "Si", "Pt", "Pt", "Pt", "Pt", "Pt", "Pt", "Pt", "Pt", "Pt", "Pt", "Pt", "Pt", "Si", "Si", "Si", "Si", "Si", "Si", "Si", "Si", "Si", "Si", "Si", "Si", "Pt", "Pt", "Pt", "Pt", "Pt", "Pt", "Pt", "Pt", "Pt", "Pt", "Pt", "Pt", "Si", "Si", "Si", "Si", "Si", "Si"], "cartesian_positions_angstrom": [[3.832, 1.271, -16.344], [3.754, 8.756, -16.077], [3.74, 4.945, -16.086], [0.586, 1.177, -15.681], [0.507, 4.894, -15.524], [2.102, 10.467, -15.595], [6.101, 5.066, -15.595], [2.134, 2.962, -15.631], [6.19, 1.309, -15.562], [6.207, 8.959, -15.481], [0.551, 8.673, -15.413], [2.088, 6.681, -15.386], [3.893, 0.89, -14.046], [7.862, 3.07, -13.962], [7.933, 11.138, -13.894], [5.652, 10.753, -13.842], [7.666, 6.681, -13.836], [4.098, 8.238, -13.752], [5.25, 6.208, -13.68], [2.258, 4.417, -13.341], [2.293, 10.356, -12.785], [5.598, 2.54, -12.597], [1.847, 1.817, -12.554], [1.846, 7.613, -12.489], [0.185, 4.844, -12.378], [4.252, 4.75, -12.21], [4.446, 10.084, -12.03], [6.476, 8.198, -11.946], [0.169, 10.081, -11.816], [6.009, 1.399, -10.195], [2.02, 1.314, -10.04], [2.009, 6.89, -10.047], [4.053, 5.677, -10.011], [4.062, 11.417, -10.008], [0.029, 5.577, -9.982], [8.004, 11.469, -9.933], [6.079, 6.897, -9.859], [1.995, 8.526, -8.082], [5.999, 2.804, -8.078], [2.03, 2.85, -8.032], [6.031, 8.574, -7.98], [4.008, 10.084, -8.033], [4.027, 4.384, -8.011], [0.004, 10.101, -7.992], [-0.003, 4.325, -7.985], [0.0, 0.0, -6.018], [6.018, 6.986, -6.018], [0.0, 5.692, -6.018], [6.018, 1.294, -6.018], [4.012, 0.0, -6.018], [2.006, 6.986, -6.018], [4.012, 5.692, -6.018], [2.006, 1.294, -6.018], [6.018, 8.538, -4.012], [6.018, 2.846, -4.012], [2.006, 8.538, -4.012], [2.006, 2.846, -4.012], [0.0, 10.09, -4.012], [0.0, 4.398, -4.012], [4.012, 10.09, -4.012], [4.012, 4.398, -4.012], [0.0, 0.0, -2.006], [6.018, 6.986, -2.006], [0.0, 5.692, -2.006], [6.018, 1.294, -2.006], [4.012, 0.0, -2.006], [2.006, 6.986, -2.006], [4.012, 5.692, -2.006], [2.006, 1.294, -2.006], [6.018, 8.538, 0.0], [6.018, 2.846, 0.0], [2.006, 8.538, 0.0], [2.006, 2.846, 0.0], [0.0, 10.09, 0.0], [0.0, 4.398, 0.0], [4.012, 10.09, 0.0], [4.012, 4.398, 0.0], [0.0, 0.0, 2.006], [6.018, 6.986, 2.006], [0.0, 5.692, 2.006], [6.018, 1.294, 2.006], [4.012, 0.0, 2.006], [2.006, 6.986, 2.006], [4.012, 5.692, 2.006], [2.006, 1.294, 2.006], [6.018, 8.538, 4.012], [6.018, 2.846, 4.012], [2.006, 8.538, 4.012], [2.006, 2.846, 4.012], [0.0, 10.09, 4.012], [0.0, 4.398, 4.012], [4.012, 10.09, 4.012], [4.012, 4.398, 4.012], [0.0, 0.0, 6.018], [6.018, 6.986, 6.018], [0.0, 5.692, 6.018], [6.018, 1.294, 6.018], [4.012, 0.0, 6.018], [2.006, 6.986, 6.018], [4.012, 5.692, 6.018], [2.006, 1.294, 6.018], [4.047, 4.317, 7.932], [7.972, 4.357, 8.0], [0.011, 10.103, 8.043], [3.963, 10.114, 8.069], [1.984, 2.889, 7.962], [5.995, 8.608, 8.017], [1.986, 8.525, 8.06], [6.027, 2.73, 8.098], [3.986, 5.698, 9.821], [8.006, 5.684, 9.954], [5.995, 6.98, 9.964], [1.987, 1.434, 9.994], [0.158, 11.335, 10.092], [3.918, 11.408, 10.101], [1.994, 6.952, 10.043], [6.058, 1.112, 10.109], [4.026, 4.464, 11.807], [7.976, 4.739, 12.178], [2.061, 2.936, 12.057], [1.068, 10.187, 12.094], [5.688, 2.59, 12.106], [3.291, 10.721, 12.37], [5.697, 7.378, 12.443], [1.899, 7.678, 12.563], [7.884, 6.361, 13.818], [3.794, 1.301, 13.841], [4.002, 8.942, 13.869], [7.843, 2.985, 13.769], [4.013, 5.499, 13.922], [7.879, 10.862, 13.938], [1.411, 1.286, 14.179], [6.132, 1.432, 14.646], [6.297, 9.16, 14.625], [6.097, 5.36, 14.922], [4.027, 3.351, 15.271], [4.103, 10.783, 15.432], [4.163, 7.216, 15.517], [1.033, 6.956, 15.869], [0.872, 3.174, 16.006], [0.9, 10.676, 16.062], [6.658, 7.384, 16.234], [6.438, 3.447, 16.241], [2.424, 4.952, 16.29], [6.481, 11.086, 16.297], [2.458, 8.833, 16.357], [2.446, 1.081, 16.389], [4.183, 10.687, 17.884], [4.143, 3.086, 17.795], [4.181, 6.911, 17.865], [0.101, 1.625, 17.875], [0.107, 5.422, 17.859], [0.113, 9.204, 17.916], [5.724, 1.317, 18.009], [5.721, 5.087, 17.996], [5.749, 8.891, 18.04], [2.436, 1.508, 18.736], [2.459, 5.325, 18.656], [2.464, 9.103, 18.739], [0.396, 11.001, 19.459], [0.388, 3.43, 19.384], [0.386, 7.213, 19.409], [5.14, 10.78, 20.189], [5.14, 3.195, 20.087], [5.14, 7.022, 20.17], [2.739, 11.119, 20.308], [2.727, 3.532, 20.219], [2.732, 7.309, 20.299], [6.714, 1.188, 20.318], [6.707, 4.993, 20.298], [6.698, 8.792, 20.368], [0.385, 10.681, 21.875], [0.406, 3.101, 21.794], [0.409, 6.901, 21.813], [4.389, 1.656, 21.836], [4.381, 5.397, 21.831], [4.33, 9.239, 21.958], [1.946, 1.281, 22.04], [1.95, 5.109, 21.96], [1.94, 8.883, 22.126], [6.689, 1.484, 22.74], [6.68, 5.286, 22.734], [6.666, 9.1, 22.778]]}}], "notes_on_the_results": {"notes": ["the search could add or remove atoms at the chemical potentials given, as if from a reservoir, and the interface energy includes what that gained; had the two crystals been their only source, with pure elements left over or the alloy's proportions shifted, the same cells would give 1.20 J/m², or less if those elements reacted in turn"]}, "run_times": ["structure search with the learned potential PET-MAD, 3 runs (90 to 183 atoms): 680 to 912 s each on 16 vCPUs (AMD EPYC).", "r²SCAN relaxation in our DFT code, 3 runs (90 to 183 atoms): 71 to 355 s each on 16 vCPUs (AMD EPYC, Intel Xeon).", "r²SCAN single point in our DFT code (90 atoms): 155 s on 16 vCPUs (AMD EPYC).", "r²SCAN single point in our DFT code, 2 runs (147 to 183 atoms): 147 to 187 s each on 16 vCPUs (AMD EPYC)."]}